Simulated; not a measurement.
{"formula": "HoMnO3", "space_group": "P6_3cm", "property": "the elastic constants, and the bulk, shear and Young's moduli", "method": {"name": "small strains, starting from the crystal as relaxed in LAK", "program": "VASP 6.6.1", "run_in": "LAK", "as_run": ["VASP strained the relaxed crystal, in LAK."], "in_general": "The cell is strained slightly along each independent direction, its atoms are relaxed, and the elastic constants are read from the stresses, in the ground state's own method and magnetic order. The moduli are Hill's means for a dense polycrystal at 0 K. They say how a perfect crystal gives at first, and nothing of when it yields or breaks. Our DFT code, VASP or ABINIT gives the forces and stresses, and our own scripts fit the constants to them. Outside our DFT code they also relax the atoms, and they correct VASP's stress for its cutoff.", "caveats": ["Our PAW files hold the 4f electrons of Ho in the core, as those of a trivalent ion, so its 4f moments and levels are left out unless a method treats that shell by name."]}, "notes": ["VASP strained the relaxed crystal, in LAK."], "structure": {"cell": {"a": 6.15, "c": 11.508}, "sites": [["Ho", "2a", 0, 0, 0], ["Ho", "4b", "1/3", "2/3", 0.0445], ["Mn", "6c", 0.3334, 0, 0.2755], ["O", "2a", 0, 0, 0.2993], ["O", "4b", "1/3", "2/3", 0.2555], ["O", "6c", 0.3066, 0, 0.1119], ["O", "6c", 0.3598, 0, 0.4383]], "relaxed_in": "LAK", "starting_structure": "a measured one from the Crystallography Open Database"}, "values": {"bulk_modulus_in_GPa": 167, "shear_modulus_in_GPa": 79, "Young's_modulus_in_GPa": 204}, "notes_on_the_results": {"notes": ["Elastic constants in GPa (atoms relaxed under strains of about 1%, x along a and y in the plane of a and b, averaged over magnetic domains): C₁₁ = 233, C₁₂ = 112, C₁₃ = 128, C₃₃ = 323, C₄₄ = 102.", "A polycrystal, by Hill's mean: bulk modulus 167 GPa, shear modulus 78.6 GPa, Young's modulus 204 GPa, Poisson's ratio 0.30."], "on_the_method": {"caveats": ["Its ground state is ferrimagnetic by opposed spins, unequal in size or number, on sites that are all alike in the starting structure."]}}, "run_times": {"this_calculation": ["The learned potential PET-OMat, finite-difference Hessian to precondition DFT's relaxation, 7 runs (30 atoms): 16 to 20 s each on 4 vCPUs (AMD EPYC), summing to 2.2 min.", "VASP, LAK relaxation in a fixed cell for the elastic constants, 6 runs (30 atoms, 48 k-points, spin-polarised): from 20 min (4 steps) to 52 min (5 steps) on 32 vCPUs, summing to 3.7 h.", "VASP, LAK relaxation in a fixed cell for the elastic constants (30 atoms, 48 k-points, spin-polarised, 3 steps): 35 min on 16 vCPUs (AMD EPYC).", "Together these used 128 vCPU-hours."]}}